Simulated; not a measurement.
{"formula": "Zr4WZn3", "space_group": "P4/mmm", "property": "plasma frequency and Fermi velocity", "method": {"name": "r²SCAN", "program": "The DFT code and BoltzTraP2 26.3.1", "known_error": "In our tests on 28 metals, its plasma frequencies missed the measured ones by 13% in the median and were mostly too high, most of all in the magnets Fe and FeSn, at 1.7 and 2.6 times the measured."}, "notes": ["BoltzTraP2 interpolated the bands from 330 irreducible k-points. The sums over the Fermi surface are at 300 K, without spin–orbit coupling. The plasma frequency is Drude's, unscreened. All electrons are taken to have one mean free path λ, which isn't calculated. Correlations that make electrons heavier are left out."], "structure": {"cell": {"a": 3.37, "c": 13.103}, "sites": [["Zr", "2g", 0, 0, 0.1214], ["Zr", "2g", 0, 0, 0.3747], ["W", "1c", 0.5, 0.5, 0], ["Zn", "1d", 0.5, 0.5, 0.5], ["Zn", "2h", 0.5, 0.5, 0.2503]], "relaxed_in": "r²SCAN", "starting_structure": "a calculated one from the Alexandria database"}, "values": {"plasma_frequency_eV": 3.36, "rms_fermi_velocity_1e5_m_per_s": 3.7, "resistivity_times_mean_free_path_1e-16_ohm_m2": 16.9, "lowest_plasma_frequency_eV": 2.37, "highest_plasma_frequency_eV": 3.75, "resistivity_times_mean_free_path_along_best_axis_1e-16_ohm_m2": 14.0, "resistivity_times_mean_free_path_along_worst_axis_1e-16_ohm_m2": 29.1}, "ground_state": {"method": "r²SCAN", "program": "dft", "energy_above_hull_meV_per_atom": 61, "magnetic_order": "none"}, "notes_on_the_results": {"notes": ["The plasma frequency is 3.75 eV in the ab plane and 2.37 along c, with a root mean square of 3.36. On their own k-mesh, these sums have 0.59 states per eV and atom at the Fermi level.", "The resistivity times λ is 14.0 × 10⁻¹⁶ Ω m² in the ab plane and 29.1 along c, with a harmonic mean of 16.9."]}, "run_times": {"this_property": ["r²SCAN single point with band energies, 2 runs (8 atoms, 288 k-points): 17 s (bands at 63 k-points) and 21 s (bands at 144 k-points) on 4 vCPUs (AMD EPYC).", "r²SCAN single point with band energies, 3 runs (8 atoms, 288 k-points): from 10 s (bands at 330 k-points) to 14 s (bands at 320 k-points) on 16 vCPUs (AMD EPYC), summing to 37 s.", "BoltzTraP2, band interpolation and Boltzmann transport, 3 runs (8 atoms, 6 bands): from 2 s (63 irreducible k-points) to 4 s (330 irreducible k-points) on 4 vCPUs (AMD EPYC), summing to 9 s.", "Together these used 13 vCPU-minutes."]}}